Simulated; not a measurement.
{"formula": "Mn(BF4)F", "space_group": "C2/c", "property": "lattice thermal conductivity", "of": {"temperature_K": 300}, "method": {"name": "the phonons' Boltzmann equation by relaxation times, with three-phonon and isotope scattering but none by spins, and wave-like tunnelling between branches, on forces from r²SCAN+U", "program": "The DFT code and phono3py 4.13, with our own scripts for the force constants", "known_error": "In our tests near 300 K, some in PBEsol, crystals that were too anharmonic for this method or had imaginary modes came out at 0.3 to 4 times the measured value."}, "notes": ["The crystal is taken as perfectly ordered, and any mixing of its elements on one kind of site, as in a solid solution, would usually lower the conductivity, and greatly if their masses differ widely.", "The forces are those of the antiferromagnetic state that was calculated, at 0 K. Heat that the spins carry is left out, and so is their scattering of phonons. That scattering would lower the lattice's part, above all where the spins are disordered. In our test at 300 K, MnF₂, MnO and MnTe, and NiO and Fe₂O₃ with a U, came out at 0.7 to 1.4 times their measured conductivities, but Cr₂O₃ at 3.4 times.", "An element's sites are numbered in the order in which the structure lists them.", "Wavevectors q are in the reciprocal axes of the conventional cell.", "The remaining notes are on the crystal's structure and ground state.", "In our tests on five chlorides and bromides, the gap in r²SCAN with a U was up to 1.5 eV too narrow. We have tested no fluoride, whose gap may be several eV too narrow.", "r²SCAN+U can choose the wrong magnetic order, or give one to a crystal that really has none."], "caution": "Some of these results are doubtful; see the notes after them.", "structure": {"cell": {"a": 7.731, "b": 7.23, "c": 7.581, "beta": 119.98}, "sites": [["Mn", "4a", 0, 0, 0], ["B", "4e", 0, 0.402, 0.25], ["F", "4e", 0, 0.9201, 0.25], ["F", "8f", 0.0135, 0.2902, 0.4082], ["F", "8f", 0.1699, 0.5134, 0.3256]], "relaxed_in": "r²SCAN+U (U = 1.7 eV on Mn)", "starting_structure": "a calculated one from the Alexandria database"}, "values": {"conductivity_W_per_m_K": null}, "ground_state": {"method": "r²SCAN+U", "program": "dft", "energy_above_hull_meV_per_atom": 15, "magnetic_order": "antiferromagnetic"}, "notes_on_the_results": {"notes": ["The conductivity isn't settled, since the fitted force constants give imaginary phonons, among them one of 13i cm⁻¹ at q = (1/2, 0, 0) (in the Brillouin zone of C2/c), with 88% of its kinetic energy on F (39% on F2 and 35% on F3), so the crystal may be unstable at 0 K in this method, though the error from the fit or the k-points can be as large in a soft mode.", "With the imaginary modes simply left out, phono3py gives 1.00 W/(m K) at 300 K, as a mean over directions, with principal values from 0.50 to 1.4. That is by relaxation times and tunnelling, and without four-phonon scattering. It may be far off, and counts as no value. In our test in DFT, five real crystals with modes of up to 110i cm⁻¹ came out at 0.3 to 1.9 times their measured conductivities.", "Its harmonic spectrum, by frozen waves, leaves it unsettled whether any mode is imaginary. The lowest came out at 13i cm⁻¹ at q = (1/2, 0, 0)."]}, "run_times": {"this_property": ["Drawing of randomly displaced supercells: 1 s on 4 vCPUs (AMD EPYC).", "r²SCAN+U single point, 104 runs (spin-polarised): from 7 s (42 atoms, 2×2×2 k-mesh) to 34 s (70 atoms, 12 k-points) on 16 vCPUs (AMD EPYC), summing to 25 min.", "PBEsol+U single point (14 atoms, 63 k-points, spin-polarised): 11 s on 4 vCPUs (AMD EPYC).", "PBEsol+U single point (14 atoms, 200 k-points, spin-polarised): 14 s on 16 vCPUs (AMD EPYC).", "PBEsol+U relaxation (14 atoms, 63 k-points, spin-polarised, 7 steps): 18 s on 16 vCPUs (AMD EPYC).", "PBEsol+U single point with band energies, 2 runs (14 atoms, 200 k-points, spin-polarised): 14 s (bands at 30 k-points) and 21 s (bands at 133 k-points) on 16 vCPUs.", "PBEsol+U DFPT permittivity and Born charges with their ground state (14 atoms, 45 k-points, further k-points of its own for the field's response, spin-polarised): 37 s on 16 vCPUs (Intel Xeon).", "phono3py, harmonic phonons, after a fit of force constants to given forces (14 atoms, 490 q-points): 83 s on 16 vCPUs (AMD EPYC).", "phono3py, phonon Boltzmann transport by relaxation times with three-phonon scattering, after a fit of force constants to given forces (14 atoms, 490 q-points): 3.3 min on 16 vCPUs (AMD EPYC).", "Together these used 8.3 vCPU-hours."]}}